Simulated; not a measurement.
{"formula": "Fr2P2S6", "space_group": "Immm", "property": "refractive index and optical absorption", "method": {"name": "r²SCAN+rVV10 by independent particles, moved to HSE06's gap, without excitons, local fields, phonons or spin–orbit coupling", "program": "dft", "known_error": "In our tests on 54 crystals with direct gaps over 1.2 eV, it missed the refractive index measured below the gap by 3% on average, while Abbe numbers were about a quarter too high, and absorption near the edge was often only half the measured."}, "notes": ["Local fields, which are strong in a molecule or a molecular ion, would lower the index most along its bonds, and can halve the birefringence.", "The onsets share the error of HSE06's gap. In our tests on 150 semiconductors to which it gave 1 to 4 eV, HSE06 missed the measured gap by 0.3 eV on average, and was up to about 1 eV too narrow in ionic ones.", "Coordinates of k are in the reciprocal axes of the conventional cell.", "The remaining notes are on the crystal's structure and ground state.", "Nearly all the compounds of Fr from which the hull is built are copies of like elements' compounds, so a missing competing phase is likelier than usual.", "The gap in r²SCAN+rVV10 is typically 20 to 30% too narrow, by our tests."], "structure": {"cell": {"a": 7.252, "b": 8.924, "c": 9.582}, "sites": [["Fr", "4g", 0, 0.2648, 0], ["P", "4i", 0, 0, 0.3447], ["S", "4h", 0, 0.1747, 0.5], ["S", "8m", 0.2339, 0, 0.2393]], "relaxed_in": "r²SCAN+rVV10", "starting_structure": "a guess, made by putting other elements into another crystal's structure, with its cell estimated from like compounds, by learned potentials and a fit to DFT's volumes"}, "values": {"refractive_index_at_long_wavelengths": 2.01, "electronic_permittivity": 4.03, "refractive_index_at_589_nm": 2.08, "refractive_index_at_589_nm_by_polarisation": {"along a": 2.15, "along b": 1.94, "along c": 2.14}, "birefringence_at_long_wavelengths": 0.172, "birefringence_at_589_nm": 0.207, "abbe_number": 17, "onset_of_direct_absorption_at_1_per_μm_eV": 3.2, "onset_above_band_gap_eV": 0.22, "onset_of_direct_absorption_at_10_per_μm_eV": 3.65, "direct_absorption_at_589_nm_per_μm": 0, "efficiency_of_an_ideal_solar_cell_0.5_μm_thick_by_direct_absorption_percent": 2.8}, "ground_state": {"method": "r²SCAN+rVV10", "program": "dft", "energy_above_hull_meV_per_atom": 0, "magnetic_order": "none"}, "notes_on_the_results": {"notes": ["Every transition is moved up by 0.79 eV, which makes the least direct gap 3.01 eV, as in HSE06. The band gap in HSE06 is 2.98 eV, and without phonons nothing is absorbed between the two.", "The transition across r²SCAN+rVV10's least direct gap, at the zone-boundary point k = (0, 0.5, 0.5), is forbidden or nearly so: its Kane energy 2|p|²/m is under 0.01 eV. The first transition at that point whose mean Kane energy is 1 eV or more lies 2.11 eV higher.", "Some polarisation reaches 1 per μm at 3.18 eV, and at 3.42 eV all of them do, a spread of 0.24 eV. By axis, it is first reached at 3.18 eV along a, 3.30 eV along b and 3.42 eV along c.", "Up to 10 eV, the mean ε₂, smoothed by 0.1 eV, has 5 peaks, of which the lowest in energy and the most prominent are 0.99 at 3.7 eV, 2.7 at 5.1 eV, 8.5 at 8.8 eV and 7.3 at 9.5 eV.", "Sunlight (AM1.5G) offers 2.0 mA/cm² above the band gap of 2.98 eV, of which a film 500 nm thick on a mirror, with no reflection at its front, absorbs 1.1. With only the radiative loss of a perfect absorber with that gap, a film's efficiency would be 2.8%."]}, "run_times": {"this_property": ["HSE06 single point with band energies (10 atoms, 45 k-points, bands at 8 k-points): 54 s on 16 vCPUs (Intel Xeon).", "r²SCAN+rVV10 single point with independent-particle optics, 2 runs (10 atoms, 72 k-points): 62 s (1 k-point for the optics, 20 empty bands) and 7.4 min (55 empty bands, k·p interpolation between the k-points) on 4 vCPUs (Intel Xeon).", "Together these used 48 vCPU-minutes."]}}